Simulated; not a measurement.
{"material": "amorphous Si₃₇Ge₂₇Te₃₆", "nominal_atomic_percent": {"Ge": 27.0, "Si": 37.0, "Te": 36.0}, "how_its_cells_were_made": "A learned potential (a NEP) cooled 6 melts of about 100 atoms (starting temperature 1200 K) at 0.7 K/ps, under 0.3 GPa, and another, PET-MAD, annealed them. VASP, in r²SCAN+rVV10 without spin, then relaxed each glass's atoms and volume at 0 K. The melts were cooled under a load, which was chosen to bring six trial glasses near their measured densities. So fast a quench leaves more disorder than a real glass has, and the composition may really crystallise or unmix.", "cell": "Number 6 of 6. One cell's values scatter about the glass's.", "atoms_in_the_cell": {"Ge": 27, "Si": 37, "Te": 36}, "structure": {"method": "A learned potential's quench, last relaxed in r²SCAN+rVV10 by our DFT code.", "cubic_cell_side_angstrom": 14.15, "positions_angstrom": {"Ge": [[10.41, 9.65, 6.11], [11.12, 8.15, 12.98], [13.47, 14.06, 8.77], [5.05, 8.32, 3.81], [1.29, 0.03, 12.46], [11.99, 6.05, 0.04], [12.04, 2.16, 11.82], [0.07, 1.82, 1.16], [12.08, 10.06, 0.03], [10.59, 10.78, 10.08], [1.42, 5.65, 9.0], [8.7, 8.44, 13.75], [4.45, 2.04, 7.79], [1.0, 13.12, 10.28], [2.68, 12.56, 8.63], [4.41, 5.83, 1.22], [11.59, 0.39, 10.23], [1.58, 13.58, 5.54], [7.11, 11.76, 2.57], [3.83, 3.97, 6.26], [10.17, 2.38, 13.37], [9.88, 7.23, 9.68], [11.35, 13.41, 1.34], [9.75, 5.18, 11.04], [5.47, 12.43, 6.22], [8.4, 13.54, 3.71], [1.34, 3.7, 12.16]], "Si": [[6.65, 8.75, 8.05], [10.49, 10.44, 3.8], [0.93, 12.52, 0.04], [14.11, 1.95, 12.93], [8.65, 10.87, 13.19], [7.88, 8.59, 10.06], [12.36, 1.83, 5.46], [12.17, 13.65, 5.16], [11.74, 12.41, 11.4], [13.85, 11.3, 11.11], [3.18, 3.11, 13.63], [10.57, 1.54, 1.41], [14.01, 13.07, 3.82], [11.56, 8.67, 10.65], [12.01, 4.3, 10.82], [9.05, 13.16, 7.67], [13.75, 13.68, 1.6], [10.69, 11.41, 7.75], [7.49, 13.73, 5.92], [10.53, 6.29, 7.51], [2.1, 5.56, 6.63], [12.15, 9.59, 2.4], [4.93, 3.37, 4.22], [10.63, 12.75, 3.59], [0.08, 10.55, 13.28], [7.52, 12.28, 9.24], [10.91, 2.58, 7.2], [5.98, 10.98, 8.07], [8.36, 10.78, 10.84], [10.77, 11.98, 13.56], [8.1, 1.61, 10.15], [2.28, 2.72, 1.64], [3.67, 13.96, 6.85], [9.84, 0.99, 8.7], [3.01, 9.38, 0.95], [12.68, 12.47, 7.15], [4.78, 7.27, 8.04]], "Te": [[8.28, 0.84, 12.54], [12.24, 7.82, 6.44], [9.55, 4.44, 6.05], [8.45, 9.53, 2.65], [3.75, 0.86, 12.69], [12.47, 4.41, 8.31], [2.45, 8.28, 3.15], [13.87, 5.78, 11.85], [13.88, 9.2, 9.67], [0.3, 4.85, 5.06], [0.35, 1.5, 6.93], [4.0, 1.34, 2.95], [5.96, 5.38, 6.93], [6.21, 5.29, 3.11], [2.93, 8.03, 6.47], [6.8, 7.51, 11.99], [0.91, 11.32, 6.92], [8.31, 1.72, 2.52], [7.66, 4.06, 9.88], [12.22, 7.12, 2.57], [6.04, 0.11, 9.75], [1.84, 3.06, 9.69], [4.1, 10.71, 9.75], [5.39, 8.45, 0.92], [6.69, 2.03, 6.07], [6.65, 12.12, 0.03], [1.81, 8.72, 13.0], [5.35, 4.28, 13.41], [8.29, 8.01, 6.2], [4.82, 11.34, 3.92], [2.01, 5.04, 2.58], [3.71, 6.58, 10.17], [9.31, 4.88, 13.62], [0.04, 10.55, 3.66], [3.21, 11.94, 0.84], [12.29, 3.15, 2.34]]}}, "density": {"method": "The volume that VASP's r²SCAN+rVV10 gave after the learned potential's quench.", "known_error": "It was about 4% under the measured density in 32 chalcogenide glasses and films.", "g_per_cm3": 4.45}, "thermal_conductivity": {"method": "Calculated by the harmonic theory of Allen and Feldman, in r²SCAN+rVV10 without spin, by our plane-wave PAW DFT code. That relaxed the cell's atoms again at its volume, to 0.003 eV/Å, and found its force constants by perturbation theory, at 300 eV and Γ. They were interpolated to 4×4×4 wavevectors. The long-ranged forces of the Born charges are left out in this cell, where the filled and empty levels at that k-point, which may be a defect's, lie within 0.5 eV, and the levels there are smeared by 0.05 eV. A mode's diffusivity sums its couplings to the others by the heat flux, and we gave that sum's delta function a Gaussian's standard deviation of 0.5 meV, which is four spacings of the lower half of the modes. The modes have Bose–Einstein statistics, and the structure is frozen at every temperature. Anharmonicity, the long free paths of sound waves, any electrons' heat and a film's interfaces are left out.", "known_error": "It usually reads low, and it failed its check on changes. For about 35 chalcogenide glasses and films at room temperature, it gave a median of about 0.75 of the measured value, and 0.6 to 1.15 for eight in ten. Most bulk selenides read about 0.7, as did Ge₂Sb₂Te₅, the best-measured film, while one laboratory's films and two Te-rich glasses mostly read high. It followed the changes among bulk Ge–Ga–Se glasses, but among like tellurides it did worse than assuming none. Other temperatures are unchecked, and many such glasses soften or crystallise below 600 K.", "at_300_k_w_per_m_k": 0.17, "along_x_y_and_z_at_300_k_w_per_m_k": [0.147, 0.166, 0.195], "by_temperature_w_per_m_k": {"100 K": 0.147, "150 K": 0.159, "200 K": 0.165, "250 K": 0.168, "300 K": 0.17, "400 K": 0.172, "500 K": 0.173, "600 K": 0.173}}, "run_times": ["r²SCAN+rVV10 relaxation, perturbation theory and Allen–Feldman sums in our DFT code (100 atoms): 697 s on 16 vCPUs (AMD EPYC)."]}